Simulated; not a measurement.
{"formula": "LaNbO4", "space_group": "C2/c", "property": "electric field gradients and quadrupole couplings", "method": {"name": "r²SCAN", "program": "dft", "known_error": "In our tests on 74 crystals, 83 quadrupole couplings of various elements lay typically 10% from the measured ones, and within 25% four times in five, though small ones can be far off."}, "notes": ["The gradients are for atoms at rest. Vzz is the tensor's principal value of largest size. A coupling is the size of eQVzz/h, for the isotope's tabulated quadrupole moment Q (Stone, IAEA, INDC(NDS)-0833, 2021). A site's number counts its element's sites in the structure's order.", "The remaining notes are on the crystal's structure and ground state.", "In a wide-gap oxide of Ti, V, Nb, Ta, Mo or W, the gap in r²SCAN is typically 0 to 15% below the measured edge of absorption, by our tests."], "caution": "Some of these results are doubtful; see the notes after them.", "structure": {"cell": {"a": 7.4, "b": 11.562, "c": 5.24, "beta": 131.51}, "sites": [["La", "4e", 0, 0.1287, 0.25], ["Nb", "4e", 0, 0.6069, 0.25], ["O", "8f", 0.1496, 0.2949, 0.6601], ["O", "8f", 0.2385, 0.4665, 0.1791]], "relaxed_in": "r²SCAN", "starting_structure": "a measured one from the Crystallography Open Database"}, "values": {"sites": {"La": {"Vzz_1e21_V_per_m2": 6.83, "asymmetry": 0.22, "isotope": "139La", "quadrupole_coupling_size_MHz": 34.0, "highest_NQR_line_MHz": 7.25}, "Nb": {"Vzz_1e21_V_per_m2": -10.5, "asymmetry": 0.25, "Vzz_axis": "at 74° to its shortest bond (to O)", "isotope": "93Nb", "quadrupole_coupling_size_MHz": 81.2, "highest_NQR_line_MHz": 13.5}, "O1": {"Vzz_1e21_V_per_m2": -1.19, "asymmetry": 0.97, "isotope": "17O", "quadrupole_coupling_size_MHz": 0.736, "highest_NQR_line_MHz": 0.196}, "O2": {"Vzz_1e21_V_per_m2": -1.85, "asymmetry": 0.61, "isotope": "17O", "quadrupole_coupling_size_MHz": 1.15, "highest_NQR_line_MHz": 0.323}}}, "measured": ["The measured quadrupole coupling of its La atoms is 36 MHz, for ¹³⁹La, by nuclear magnetic resonance, on a powder (Spencer Noakes, thesis, 2013).", "The measured asymmetry of the field gradient of its La atoms is 0.44, by nuclear magnetic resonance, on a powder (Spencer Noakes, thesis, 2013)."], "ground_state": {"method": "r²SCAN", "program": "dft", "energy_above_hull_meV_per_atom": 0, "magnetic_order": "none"}, "notes_on_the_results": {"notes": ["By Löwdin's projections, Nb's d orbitals hold 3.10 electrons, and dxy + dx²−y² − (dxz + dyz)/2 − dz² is −0.05, with z along the axis of Vzz. These counts move charge from anions to cations, so they compare only between sites with like neighbours, and to about 0.03 electron. A positive imbalance makes Vzz more positive, but uneven p orbitals, which aren't counted, often outweigh it.", "Where the asymmetry is near 1, Vzz's sign and axis say little."]}, "run_times": {"this_property": ["r²SCAN single point with electric field gradients (12 atoms, 224 k-points): 9 s on 4 vCPUs (AMD EPYC).", "r²SCAN single point (12 atoms, 224 k-points): 11 s on 4 vCPUs (AMD EPYC).", "Together these used 80 vCPU-seconds."]}}